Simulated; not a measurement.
{"formula": "Ti4Ir2Pd3", "space_group": "C2/m", "property": "plasma frequency and Fermi velocity", "method": {"name": "r²SCAN", "program": "The DFT code and BoltzTraP2 26.3.1", "known_error": "In our tests on 28 metals, its plasma frequencies missed the measured ones by 13% in the median and were mostly too high, most of all in the magnets Fe and FeSn, at 1.7 and 2.6 times the measured."}, "notes": ["BoltzTraP2 interpolated the bands from 1139 irreducible k-points. The sums over the Fermi surface are at 300 K, without spin–orbit coupling. The plasma frequency is Drude's, unscreened. All electrons are taken to have one mean free path λ, which isn't calculated. Correlations that make electrons heavier are left out.", "These are the figures of the magnetic order that is given, and can change much with that order."], "caution": "The crystal's structure or ground state is in some doubt; see the notes after the results.", "values": {"plasma_frequency_eV": 2.73, "rms_fermi_velocity_1e5_m_per_s": 2.31, "resistivity_times_mean_free_path_1e-16_ohm_m2": 17.3, "lowest_plasma_frequency_eV": 2.4, "highest_plasma_frequency_eV": 3.14, "resistivity_times_mean_free_path_along_best_axis_1e-16_ohm_m2": 13.5, "resistivity_times_mean_free_path_along_worst_axis_1e-16_ohm_m2": 21.1, "spin_polarisation_of_current_percent": -13}, "structure": {"cell": {"a": 8.209, "b": 4.068, "c": 8.305, "beta": 99.87}, "sites": [["Ti", "4i", 0.0257, 0, 0.3382], ["Ti", "4i", 0.3384, 0, 0.1158], ["Ir", "4i", 0.3202, 0, 0.7928], ["Pd", "2a", 0, 0, 0], ["Pd", "4i", 0.3375, 0, 0.4384]], "relaxed_in": "r²SCAN", "starting_structure": "a calculated one from the Alexandria database"}, "ground_state": {"method": "r²SCAN", "program": "dft", "energy_above_hull_meV_per_atom": 75, "magnetic_order": "ferromagnetic", "kind_of_order_is_decided_in_this_method": false}, "notes_on_the_results": {"notes": ["The plasma frequency is 3.14 eV at 16° from [10−1], 2.58 at 15° from [101] and 2.40 along b, with a root mean square of 2.73.", "The resistivity times λ is 13.5 × 10⁻¹⁶ Ω m² at 19° from [10−1], 19.1 at 18° from [101] and 21.1 along b, with a harmonic mean of 17.3.", "The mean plasma frequency is 1.80 eV for the majority spin and 2.05 eV for the minority spin, which add in squares. In these sums the two spins have 0.53 and 0.28 states per eV and atom, with root-mean-square velocities of 1.87 and 2.97 × 10⁵ m/s. With one relaxation time, the current's spin polarisation is 13%, in favour of the minority spin.", "The remaining notes are on the crystal's structure and ground state.", "The magnetic order is undecided, since the lowest states are too close to rank with confidence. DFT often gives a metal weak moments that the real one lacks, so this one's may not be real."]}, "run_times": {"this_property": ["r²SCAN single point with band energies, 6 runs (9 atoms, 768 k-points, spin-polarised): from 33 s (bands at 320 k-points) to 42 s (bands at 570 k-points) on 16 vCPUs (AMD EPYC), summing to 3.8 min.", "BoltzTraP2, band interpolation and Boltzmann transport, 3 runs (9 atoms, 13 bands): from 4 s (164 irreducible k-points) to 10 s (1,139 irreducible k-points) on 4 vCPUs (AMD EPYC), summing to 18 s.", "Together these used 62 vCPU-minutes."]}}